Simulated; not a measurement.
{"step": "N2H4* → 2 NH2*", "covered_by": "PhEt*, 3 in the cell, or 1.7 a nm²", "abbreviations": {"PhEt": "ethylbenzene, C8H10"}, "face": "Mo(110)", "about": "Part of a network of reactions for the thermal atomic layer deposition of Mo on itself. The slab was cut from the crystal at rev-vdW-DF2's lattice (a = 3.149 Å), and is 6.7 Å thick, with its lowest 50% of atoms held. In rev-vdW-DF2's tests of this slab with Cl, CO and an adatom, a finer k-mesh than the energies' moved an energy of adsorption by up to 0.03 eV (1.5%), a wider cell (where the site was the same) by 0.02 eV (0.8%), and more held layers by 0.02 eV (0.9%), where the percentages are of those energies' mean size. ", "method": "Plane-wave PAW DFT in our DFT code. rev-vdW-DF2 made the structures and vibrations, from starts that learned potentials proposed, and r²SCAN+rVV10, optB88-vdW and RPBE are single points on those structures. optB88-vdW is close kin to rev-vdW-DF2, so their agreement shows little. RPBE has no dispersion, so it binds large fragments too weakly, to the slab and to each other. A star marks what is adsorbed. Energies are electronic, with no zero-point energy unless they say so. PET-MAD ran with D3 dispersion. The slab is Mo100, with its lowest 50 atoms held, in a cell of 1.75 nm² by 25 Å, with a dipole correction. Its k-mesh is 2×2 shifted for structures and 3×3 for energies, which are extrapolated from a Gaussian smearing of 0.2 eV. Each energy had a search for lower electronic states. rev-vdW-DF2's also tested for a magnet, and the other methods have spin only where it found one. In a bond or a structure the slab's atoms are marked (s) and the layer's (l), and z is from the slab's highest atom under the layer alone. Atoms count as bonded within 1.22 times the sum of their covalent radii plus 0.1 Å, and hollows of different stacking aren't told apart. Wavenumbers are with the slab held still, so by the reduced mass the stretch of a bond to one of its atoms is too low, by up to about half where that atom is much the lighter. The layer is held still too, so the stretch of a heavy atom's bond to one of its light atoms can be several times too low. The layer's copies are spectators, and whatever the equation names is added to them. Every structure has that same count, which stay whole on the slab but are arranged anew, and its energy is taken against the layer alone, as its own search arranged it, which needn't be the lowest way. What is added can squeeze the spectators into the rest of a small cell, which can cost more than on a wide face at this coverage. Only a metal atom that is added, bare or in a complex, may bond to spectators, and not if one of its ligands is their like. Any other bond to one counts as another species, and so as another step. Whether such a layer would form, or last at a process's temperature, isn't tested here. Each reactant and product is at its lowest found, in a cell of its own with the whole layer.", "the_layer_alone_in_rev-vdW-DF2": {"copies_by_their_bonds": {"C to 1 Mo (×3); C to 2 Mo (×2); C to 3 Mo": 3}}, "search": "The learned potential PET-MAD began 18 scans and 40 guesses with the bonds half made, tried tops in 112 further arrangements of the spectators, and refined the lowest. DFT tried 3 of its lowest paths, and a lower one may exist. Moves between sites, of the spectators too, are taken to be faster than the step.", "known_errors": ["Against 15 barriers of small molecules on Ru, Rh, Ir and NiAl, derived from measurements (three are those of functionals that match molecular beams, one of them RPBE), the mean absolute error was 0.41 eV (46% of the mean size) in rev-vdW-DF2, 0.50 (55%) in r²SCAN+rVV10, 0.35 (39%) in optB88-vdW and 0.16 (18%) in RPBE. On average rev-vdW-DF2 put the 7 from the gas 0.56 eV (77%) too low, the 5 splittings on the surface 0.29 eV (31%) too low and the 3 recombinations 0.28 eV (22%) too high. In rev-vdW-DF2, 29 differences between them of over 0.2 eV (0.87 on average) were 58% off, and 86% had the right sign. So rev-vdW-DF2 missed our pass mark (0.2 eV and 25%, with differences under 50% off and 85% right in sign). RPBE met it. Trends between faces are barely tested. No measured case had a halogen, a precursor or a large ligand, or was on Mo or a silicide.", "That check is of clean faces. Among spectators only two values were checked, water's binding among O on Ru and CO's barrier to burning among O on Rh (with 0.44 of a layer, against the measured 0.5), and the mean absolute error was 0.18 eV (20% of the mean size) in rev-vdW-DF2, 0.33 (37%) in r²SCAN+rVV10, 0.18 (21%) in optB88-vdW and 0.27 (30%) in RPBE. These are too few for a pass.", "A lower arrangement may exist. A fragment that is no step's reactant has seldom had such a start.", "Of 161 random states and tops on covered faces, a search twice as long from another seed found one lower by over 0.1 eV for 29 (18%), by 1.12 eV at most, and only a higher one for 25. It found one for 1 of the 2 that had none.", "In 14 random cases with no spin in the narrower cells, VASP's r²SCAN+rVV10 gave the saddles' heights over their two ends within 0.008 eV of this program's on average (1.0% of their mean size), and 0.04 eV at worst."], "outcome": "The top is a saddle that was converged on DFT's forces, with a negative curvature along its mode. DFT relaxations from its two sides gave the structures before and after it. Those could stop at 0.05 eV/Å, so either may be a shelf and no true minimum.", "top_above_the_reactants_eV": {"covered": {"rev-vdW-DF2": 0.3, "r²SCAN+rVV10": 0.38, "optB88-vdW": 0.26, "RPBE": 0.24, "range": "0.14 eV, 47% of their mean size (0.12 eV without RPBE)"}, "clean": {"rev-vdW-DF2": 0.28, "r²SCAN+rVV10": 0.39, "optB88-vdW": 0.24, "RPBE": 0.27}}, "top_above_the_free_molecule_eV": {"covered": {"rev-vdW-DF2": -0.99, "r²SCAN+rVV10": -0.99, "optB88-vdW": -1.03, "RPBE": -0.02, "range": "1.01 eV, 133% of their mean size (0.04 eV without RPBE)", "signs": "too near zero to tell"}, "clean": {"rev-vdW-DF2": -1.45, "r²SCAN+rVV10": -1.49, "optB88-vdW": -1.47, "RPBE": -0.64}}, "top_above_the_products_eV": {"covered": {"rev-vdW-DF2": 3.13, "r²SCAN+rVV10": 3.43, "optB88-vdW": 3.15, "RPBE": 2.91, "range": "0.52 eV, 16% of their mean size (0.30 eV without RPBE)"}, "clean": {"rev-vdW-DF2": 2.93, "r²SCAN+rVV10": 3.17, "optB88-vdW": 2.94, "RPBE": 2.84}}, "reaction_energy_eV": {"covered": {"rev-vdW-DF2": -2.83, "r²SCAN+rVV10": -3.04, "optB88-vdW": -2.89, "RPBE": -2.67, "range": "0.37 eV, 13% of their mean size (0.21 eV without RPBE)", "signs": "agree"}, "clean": {"rev-vdW-DF2": -2.65, "r²SCAN+rVV10": -2.78, "optB88-vdW": -2.7, "RPBE": -2.57}}, "rise_of_the_top_from_the_clean_face_eV": {"rev-vdW-DF2": 0.45, "r²SCAN+rVV10": 0.5, "optB88-vdW": 0.44, "RPBE": 0.62, "range": "0.18 eV, 36% of their mean size (0.06 eV without RPBE)", "signs": "agree"}, "rates": {"about": "By transition-state theory, at kT/h over the highest in free energy of the top and the two sides, with no tunnelling, diffusion or count of equivalent paths. Where two fragments meet, a constant is per site, and is to be multiplied by both coverages. The adsorbate's atoms vibrate harmonically on a rigid slab, with imaginary modes and those under 50 cm⁻¹ raised to that, which understates the entropy of what is loosely bound. They leave out the layer's own vibrations and the entropy of its arrangements.", "°C": [200, 300, 400], "forward": {"rev-vdW-DF2_zero_point_change_to_the_top_eV": -0.09, "rev-vdW-DF2_prefactor_over_the_top_at_300_°C_per_s": "1.3e+13", "log10_rate_constant_per_s": {"rev-vdW-DF2": [10.8, 11.3, 11.6], "r²SCAN+rVV10": [9.9, 10.6, 11.0], "optB88-vdW": [11.2, 11.6, 11.9], "RPBE": [11.5, 11.8, 12.1], "range": [1.6, 1.2, 1.1], "range_without_RPBE": [1.3, 1.0, 0.9]}}, "backward": {"rev-vdW-DF2_zero_point_change_to_the_top_eV": -0.02, "rev-vdW-DF2_prefactor_over_the_top_at_300_°C_per_s": "2.0e+13", "log10_rate_constant_per_s": {"rev-vdW-DF2": [-19.9, -14.0, -10.0], "r²SCAN+rVV10": [-23.0, -16.7, -12.2], "optB88-vdW": [-20.1, -14.3, -10.1], "RPBE": [-17.5, -12.1, -8.3], "range": [5.5, 4.6, 3.9], "range_without_RPBE": [3.1, 2.7, 2.2]}}, "from_the_gas": {"about": "Of an ideal gas that is trapped at every collision, and then either leaves or takes this step, on 15 sites a nm². It assumes a free way to where the path begins, which may be a ready hole in the layer, so the real chance may be orders of magnitude lower.", "collisions_per_site_and_s_at_10_Pa": [14000.0, 13000.0, 12000.0], "log10_chance_per_collision_if_the_way_in_is_free": {"rev-vdW-DF2": [0.0, 0.0, 0.0], "r²SCAN+rVV10": [0.0, 0.0, 0.0], "optB88-vdW": [0.0, 0.0, 0.0], "RPBE": [-3.3, -3.3, -3.3], "range": [3.3, 3.3, 3.3], "range_without_RPBE": [0.0, 0.0, 0.0]}}}, "in_rev-vdW-DF2": {"apart": {"N2H4*": "N to 1 Mo (×2)", "NH2*": "N to 2 Mo"}, "along_the_path": {"before": {"eV_against_the_top_on_the_structures_mesh": -0.28, "parting_N1–N4_Å": 1.46, "bonded": "N to 1 Mo (×2)"}, "top": {"eV_against_the_top_on_the_structures_mesh": 0.0, "parting_N1–N4_Å": 1.76, "bonded": "N to 1 Mo (×2)"}, "after": {"eV_against_the_top_on_the_structures_mesh": -2.95, "parting_N1–N4_Å": 3.67, "bonded": "N to 2 Mo (×2)"}}, "at_the_top": {"bonds_to_the_slab_Å": {"N1–Mo(s)": [2.17], "N4–Mo(s)": [2.19]}, "own_bonds_Å": {"N1–H2": 1.03, "N1–H3": 1.03, "N1–N4": 1.76, "N4–H5": 1.03, "N4–H6": 1.03}, "bader_charge_e": -0.24, "bader_charges_e": {"N1": -0.83, "H2": 0.36, "H3": 0.35, "N4": -0.82, "H5": 0.35, "H6": 0.35}, "work_function_eV": {"the_layer_alone": 3.58, "with_it": 3.31}, "wavenumbers_cm-1": "600i 108 130 164 350 377 470 475 844 915 933 948 1418 1446 3240 3269 3362 3380", "to_the_nearest_spectators_Å": ["H3–H(l) 2.38", "N4–H(l) 2.62", "H6–H(l) 2.80"], "structure_Å": "N1 0.00 0.00 2.06; H2 -0.92 -0.13 2.50; H3 0.61 0.53 2.70; N4 0.65 -1.64 2.05; H5 1.56 -1.51 2.51; H6 0.02 -2.16 2.68; Mo(s) -0.16 0.43 -0.07; Mo(s) 0.80 -2.16 -0.07; H(l) 2.80 1.42 2.45; H(l) 1.48 -4.05 2.64; H(l) -2.77 -2.34 2.81"}}, "notes": ["Some of the clean face's values are from a cell of another width."], "doubts": ["The barrier to getting through the layer from the gas has no estimate here, and may be what limits this step."], "run_times": ["a search for a fragment's layers with the learned potential PET-MAD (226 atoms): 3,383 s on 16 vCPUs (AMD EPYC).", "anneals by molecular dynamics, and relaxations with a learned potential, and not DFT (154 atoms): 136 s on one shared H100.", "relaxations with a learned potential, and not DFT (154 atoms): 2 s on one shared H100.", "rev-vdW-DF2 relaxation of a slab in our DFT code, 5 runs (154 atoms): 256 to 524 s each on 16 vCPUs (AMD EPYC).", "a run of our DFT code that needed more memory, 2 runs (154 to 160 atoms): 186 to 362 s each on 16 vCPUs (AMD EPYC).", "rev-vdW-DF2 single point on a slab in our DFT code, with a search for lower electronic states, 2 runs (154 to 160 atoms): 259 to 319 s each on 32 vCPUs (AMD EPYC, Intel Xeon).", "a search for a fragment's poses with the learned potential PET-MAD (106 atoms): 119 s on 16 vCPUs (AMD EPYC).", "a search for a step's saddles with the learned potential PET-MAD, 2 runs (106 to 160 atoms): 995 to 3,071 s each on 16 vCPUs (AMD EPYC, Intel Xeon).", "a search for a fragment's poses among spectators with the learned potential PET-MAD (160 atoms): 542 s on 16 vCPUs (AMD EPYC).", "rev-vdW-DF2 search for a saddle and its ends in our DFT code, with the learned potential PET-MAD choosing the steps (160 atoms): 2,987 s on 16 vCPUs (AMD EPYC).", "rev-vdW-DF2 single point on a slab in our DFT code, with a search for lower electronic states, 2 runs (154 atoms): 61 to 548 s each on 16 vCPUs (AMD EPYC).", "r²SCAN+rVV10 single point on a slab in our DFT code, with a search for lower electronic states, 2 runs (154 to 160 atoms): 332 to 1,204 s each on 16 vCPUs (AMD EPYC, Intel Xeon).", "optB88-vdW single point on a slab in our DFT code, with a search for lower electronic states, 2 runs (154 to 160 atoms): 117 to 365 s each on 16 vCPUs (AMD EPYC, Intel Xeon).", "RPBE single point on a slab in our DFT code, with a search for lower electronic states, 2 runs (154 to 160 atoms): 88 to 391 s each on 16 vCPUs (AMD EPYC, Intel Xeon).", "rev-vdW-DF2 force constants of an adsorbate by finite differences in our DFT code (160 atoms): 1,453 s on 16 vCPUs (AMD EPYC)."]}